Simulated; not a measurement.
{"formula": "C4H14F5N2Sc", "space_group": "Ibam", "property": "electronic permittivity and Born charges", "method": {"name": "HSE06 perturbation theory, with the ions held, on the structure from r²SCAN+rVV10", "program": "dft", "known_error": "In our tests of HSE06 on 19 crystals without moments, the electronic permittivity was typically 2% from the measured one, and at worst 35% too low, but no tested crystal was molecular or hydrogen-bonded."}, "notes": ["The indices and the reflectance, at normal incidence, hold well below the gap and above the vibrations, and the polarisability is by Clausius and Mossotti's relation. A single permittivity is a mean over directions, and the single index and the reflectance follow from the mean electronic permittivity. The principal indices are listed lowest first, and the birefringence is their spread.", "Tensors have x along a and y in the plane of a and b, and a Born tensor is that of the atom at its site's listed position, with a row for each direction of the field. An element's sites are numbered in the structure's order.", "The structure's stability wasn't tested in HSE06.", "The remaining notes are on the crystal's structure and ground state.", "The gap in r²SCAN+rVV10 is typically 20 to 30% too narrow, by our tests."], "structure": {"cell": {"a": 9.098, "b": 11.274, "c": 8.245}, "sites": [["N", "8j", 0.2127, 0.2837, 0], ["H", "8j", 0.2041, 0.1936, 0], ["H", "16k", 0.0066, 0.3046, 0.1075], ["H", "16k", 0.1386, 0.5, 0.1065], ["H", "16k", 0.2309, 0.1887, 0.3967], ["Sc", "4a", 0, 0, 0.25], ["C", "8j", 0.064, 0.3373, 0], ["C", "8j", 0.0757, 0.4714, 0], ["F", "4c", 0, 0, 0], ["F", "16k", 0.1551, 0.1258, 0.2412]], "relaxed_in": "r²SCAN+rVV10", "starting_structure": "a measured one from the Crystallography Open Database"}, "values": {"electronic_permittivity": 2.23, "refractive_index": 1.49, "principal_refractive_indices": [1.484, 1.5, 1.501], "birefringence": 0.017, "reflectance_below_the_gap": 0.039, "electronic_polarisability_Å3_per_formula_unit": 14.7, "electronic_permittivity_tensor": [[2.25, 0, 0], [0, 2.25, 0], [0, 0, 2.2]], "born_charges_e": [{"site": "N", "mean": -0.66, "tensor": [[-0.7, -0.01, 0], [0.03, -0.56, 0], [0, 0, -0.73]]}, {"site": "H1", "mean": 0.38, "tensor": [[0.24, 0.03, 0], [0.07, 0.45, 0], [0, 0, 0.45]]}, {"site": "H2", "mean": 0.02, "tensor": [[0, 0, 0.1], [0.01, 0.06, 0.05], [0.06, 0.02, -0.01]]}, {"site": "H3", "mean": 0.02, "tensor": [[0.05, 0, -0.08], [0, 0.01, -0.05], [-0.04, -0.04, -0.01]]}, {"site": "H4", "mean": 0.56, "tensor": [[0.49, 0.21, 0.44], [0.15, 0.4, 0.23], [0.32, 0.24, 0.81]]}, {"site": "Sc", "mean": 3.64, "tensor": [[3.75, 0, 0], [0, 3.65, 0], [0, 0, 3.54]]}, {"site": "C1", "mean": 0.4, "tensor": [[0.57, -0.19, 0], [-0.19, 0.38, 0], [0, 0, 0.24]]}, {"site": "C2", "mean": 0.03, "tensor": [[0.02, 0.04, 0], [-0.03, -0.04, 0], [0, 0, 0.12]]}, {"site": "F1", "mean": -1.26, "tensor": [[-0.76, -0.01, 0], [-0.02, -0.75, 0], [0, 0, -2.25]]}, {"site": "F2", "mean": -1.27, "tensor": [[-1.35, -0.51, -0.19], [-0.45, -1.32, -0.02], [-0.16, -0.14, -1.15]]}]}, "ground_state": {"method": "r²SCAN+rVV10", "program": "dft", "energy_above_hull_meV_per_atom": 45, "magnetic_order": "none"}, "run_times": {"this_property": ["HSE06 single point (52 atoms, 2×2×2 k-mesh): 12 s on 16 vCPUs (AMD EPYC).", "HSE06 DFPT permittivity and Born charges with their ground state (52 atoms, 2×2×2 k-mesh, further k-points of its own for the field's response): 1.8 min on 16 vCPUs (Intel Xeon).", "Together these used 32 vCPU-minutes."]}}